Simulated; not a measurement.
{"formula": "Zn2Ti3O8", "space_group": "C2/m", "property": "band gap", "method": {"name": "HSE06, without phonons or spin–orbit coupling, but for the values that name the coupling", "program": "dft", "known_error": "In our tests on 25 oxides of early transition metals to which it gave 2 to 4 eV, HSE06 missed the measured gap, mostly an edge of absorption, by 0.4 eV on average, and was usually too wide."}, "notes": ["HSE06's band edges were sought on its k-mesh, at points where the ground state's bands lie at or near their edges, and where its own levels pointed to a narrower gap. So a place that symmetry doesn't fix is usually taken from those bands, and is only rough.", "Coordinates of k are in the reciprocal axes of the conventional cell."], "caution": "The crystal's structure or ground state is in some doubt; see the notes after the results.", "structure": {"cell": {"a": 11.448, "b": 5.997, "c": 5.074, "beta": 124.07}, "sites": [["Zn", "4i", 0.3157, 0, 0.7854], ["Ti", "2a", 0, 0, 0], ["Ti", "4h", 0, 0.2661, 0.5], ["O", "4i", 0.1112, 0, 0.4728], ["O", "4i", 0.3898, 0, 0.5052], ["O", "8j", 0.1062, 0.2319, 0.9551]], "relaxed_in": "r²SCAN", "starting_structure": "a calculated one from the Materials Project"}, "values": {"band_gap_eV": 3.93, "gap_type": "indirect", "valence_top_at": "near k = (0, 0.39, 0)", "conduction_bottom_at": "Γ", "least_direct_gap_eV": 4.07, "least_direct_gap_at": "Γ", "band_gap_with_spin_orbit_eV": 3.93}, "ground_state": {"method": "r²SCAN", "program": "dft", "energy_above_hull_meV_per_atom": 47, "band_gap_eV": 2.72, "magnetic_order": "none"}, "notes_on_the_results": {"notes": ["Spin–orbit coupling doesn't change the gap in r²SCAN on this structure, and so is taken not to change HSE06's.", "The remaining notes are on the crystal's structure and ground state.", "The crystal's relaxation moved far from the starting structure.", "The crystal lies 47 meV per atom above another structure of this formula, one from the Materials Project in space group P4_332."]}, "run_times": {"this_property": ["HSE06 single point with band energies (13 atoms, 64 k-points, bands at 1 k-point): 21 s on 16 vCPUs (AMD EPYC).", "r²SCAN+SOC single point with band energies (13 atoms, 64 k-points, with a search for the band edges over many further k-points): 12 s on 16 vCPUs (AMD EPYC).", "Together these used 8.8 vCPU-minutes.", "Of these, the runs added for a study of the band edges with spin–orbit coupling (methods run: r²SCAN+SOC) used 3.2 vCPU-minutes.", "A calculation may also rest on runs that weren't added for it."]}}